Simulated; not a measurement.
{"formula": "Li3TbAs2", "space_group": "P-3m1", "property": "relaxed structure and formation energy", "method": {"name": "r²SCAN", "program": "our DFT code", "known_error": "On compounds of trivalent lanthanides with 4f in the core in our tests, it missed measured volumes by 1.5% and five formation enthalpies by 0.1 eV per atom on average. Its competing phases and elements may have used any of our builds. Put on one zero, their energies agreed within 0.13 meV per atom in nine of ten, but about one magnetic run in fifty ended in another state."}, "notes": ["A learned potential took the relaxation's first steps, and DFT finished it. No distortion of lower symmetry was looked for, except any that an order of spins or orbitals brings, so the crystal may be unstable against one.", "The hull is built from a list of measured and predicted phases of these elements, in the same method. Most of those were relaxed by a learned potential and then loosely by DFT, which in a few left the potential's cell as it was.", "A label such as Li1 counts that element's sites, in the structure's order.", "Our list of phases has no other structure of this formula, so none was compared.", "Tb is calculated as trivalent, with its 4f electrons held in the core, so their moment and levels are left out. Its PAW file is pslibrary's, regenerated with an added f projector that was set by agreement with VASP.", "Holding 4f in the core leaves false steps in formation energy from one lanthanide to the next. The energy above the hull mostly cancels these steps. A frozen 4f shell overstates the lanthanides' contraction. In our r²SCAN tests against measured cells, insulators' volumes were typically 2% too large with Pr or Nd and 1 to 2% too small with Dy to Tm, against 0.5% too large with Y, La or Lu."], "caution": "Some of these results are doubtful; see the notes after them.", "values": {"formation_energy_eV_per_atom": -1.162, "energy_above_hull_meV_per_atom": 0, "band_gap_eV": 0.41, "gap_is_direct": false, "least_direct_gap_eV": 1.38, "density_g_per_cm3": 5.21, "volume_Å3_per_atom": 17.5, "magnetic_order_without_4f_moments": "none", "dimensions_of_bonding": 3, "is_polar": false, "nearest_neighbours_Å": {"Li–As": 2.54, "Li–Li": 2.63, "Tb–As": 2.98}, "neighbours": {"Li1": "6 Li at 2.63 Å, 6 As at 2.97 Å and 2 Tb at 3.40 Å", "Li2": "4 As (3 at 2.54 and 1 at 2.68 Å), 3 Li at 2.63 Å and 3 Tb at 3.42 Å [LiAs₄ tetrahedron, angles 106 to 113°; 3 more Li at 3.15 Å]", "Tb": "6 As at 2.98 Å and 8 Li (2 at 3.40 and 6 at 3.42 Å) [TbAs₆ octahedron]", "As": "7 Li (3 at 2.54, 1 at 2.68 and 3 at 2.97 Å) and 3 Tb at 2.98 Å"}, "lowest_mixture_of_other_formulas": [{"formula": "Li3As", "space_group": "P6_3/mmc", "share_of_atoms": 0.667, "formation_energy_eV_per_atom": -0.823, "structure_is_from": "the Materials Project"}, {"formula": "TbAs", "space_group": "Fm-3m", "share_of_atoms": 0.333, "formation_energy_eV_per_atom": -1.825, "structure_is_from": "the Materials Project"}], "energy_above_that_mixture_meV_per_atom": -5}, "structure": {"cell": {"a": 4.225, "c": 6.792}, "sites": [["Li", "1a", 0, 0, 0], ["Li", "2d", "1/3", "2/3", 0.1463], ["Tb", "1b", 0, 0, 0.5], ["As", "2d", "1/3", "2/3", 0.7516]], "relaxed_in": "r²SCAN", "before_relaxation": {"source": "a calculated one, made by putting other elements into a structure from the Materials Project or the Crystallography Open Database and relaxing it with the learned potential PET-OMat", "space_group": "P-3m1", "cell": {"a": 4.248, "c": 6.789}, "sites": [["Li", "1a", 0, 0, 0], ["Li", "2d", "1/3", "2/3", 0.1485], ["Tb", "1b", 0, 0, 0.5], ["As", "2d", "1/3", "2/3", 0.7515]]}}, "notes_on_the_results": {"notes": ["With a gap as narrow as this crystal's, r²SCAN can put the wrong valley lowest, as it does in Ge.", "Through its 6 As, Li1 shares faces with 6 Li and 2 Tb, edges with 6 Li, and corners with 6 Li (Li–As–Li 129°) and 12 Tb. Through its 4 As, Li2 shares faces with 3 Li, edges with 3 Li and 3 Tb, and corners with 9 Li (Li–As–Li 113 to 129°) and 6 Tb. Through its 6 As, Tb shares faces with 2 Li, edges with 6 Li and 6 Tb, and corners with 24 Li.", "The formation energy is relative to bcc Li, hcp Tb (taken without spin, though weak 5d moments would lower that metal by about 20 meV per atom in r²SCAN with 4f frozen) and black As (not its usual form).", "The relaxed crystal is itself among the listed phases, one built by analogy with a form of Li₃NdAs₂.", "No moments survive from a start with parallel spins.", "The band gap is indirect, from Γ to L. The least direct gap lies at L.", "In r²SCAN, a gap as narrow as this crystal's is often half the real one, or less."]}, "run_times": {"relaxation_and_ground_state": ["The learned potential PET-OMat, first guess at the structure, which DFT may not use (6 atoms): 9 s on 4 vCPUs (AMD EPYC).", "Our DFT code, r²SCAN single point, 3 runs (6 atoms): from 10 s (144 k-points, spin-polarised) to 17 s (576 k-points) on 4 vCPUs (Intel Xeon), summing to 41 s.", "Our DFT code, r²SCAN relaxation (6 atoms, 240 k-points, 6 steps): 10 s on 4 vCPUs (Intel Xeon).", "Our DFT code, r²SCAN single point with band energies, 2 runs (6 atoms, 288 k-points): 10 s (bands at 27 k-points) and 13 s (bands at 174 k-points) on 4 vCPUs (Intel Xeon).", "Together these used 5.5 vCPU-minutes."]}}